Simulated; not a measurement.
{"series": "dissociative adsorption, as the reaction changes (crystal: Si₀.₇₅Ge₀.₂₅; face: (001)-2×1; cover of the other sites: none; strain: that of growth on Si; at the two atoms of one dimer (bare Ge and bare Ge))", "what_changes": "the reaction", "about": "These values are gathered from the members' own records, and the series may have further members that aren't given here. A pair of members is compared in the methods that have both. The methods disagree on it if two put it in opposite orders, each by more than any stated margin, and it's otherwise too close to tell if one is within that margin. Signs are counted likewise. A percentage is null where the mean size is within the margin. Agreement between methods doesn't show that they're right.", "quantities": [{"quantity": "the barrier from the lowest earlier minimum on the surface to the saddle, in eV", "methods_and_checks": ["Plane-wave PAW DFT on slabs in the DFT code, with no zero-point terms. A learned potential proposed the structures, r²SCAN+rVV10 converged them, and any other method is a single point on those. This sort of step missed our check against measurements. Against 3 measured activation energies of hydrides' and HCl's sticking on Si(001) and Ge(001), with zero-point terms added and the lowest of our mechanisms for each, r²SCAN+rVV10 was off by 0.33 eV on average (98% of their mean size), and too low in each. On the same structures the error was 0.26 eV (77%) in HSE06-D3(BJ), 0.21 eV (62%) in rev-vdW-DF2, 0.19 eV (57%) in RPBE. An apparent activation energy of sticking is only a rough measure of the saddle's energy from the gas. RPBE has no dispersion term, so can put a state that dispersion binds, as it does a large adsorbed molecule, far too high. The methods' agreement is therefore also counted without it."], "members": [{"member": "AsH₃(g) → AsH₂* + H*", "note": "Its own record lists a doubt.", "r²SCAN+rVV10": 0.85, "HSE06-D3(BJ)": 0.98, "rev-vdW-DF2": 0.87, "RPBE": 0.86}, {"member": "BH₃(g) → BH₂* + H*", "note": "Its own record lists a doubt. In its lowest product a fragment is also bonded to a further atom of the surface, and other members may have missed such a form.", "r²SCAN+rVV10": 0.12, "HSE06-D3(BJ)": 0.13, "rev-vdW-DF2": 0.17, "RPBE": 0.18}, {"member": "GeH₄(g) → GeH₃* + H*", "r²SCAN+rVV10": 0.65, "HSE06-D3(BJ)": 0.74, "rev-vdW-DF2": 0.71, "RPBE": 0.62}, {"member": "PH₃(g) → PH₂* + H*", "note": "Its own record lists a doubt.", "r²SCAN+rVV10": 1.1, "HSE06-D3(BJ)": 1.24, "rev-vdW-DF2": 1.13, "RPBE": 1.11}, {"member": "SiH₂Cl₂(g) → SiHCl₂* + H*", "r²SCAN+rVV10": 0.59, "HSE06-D3(BJ)": 0.67, "rev-vdW-DF2": 0.67, "RPBE": 0.67}, {"member": "SiH₃CH₃(g) → SiH₂CH₃* + H*", "r²SCAN+rVV10": 0.63, "HSE06-D3(BJ)": 0.72, "rev-vdW-DF2": 0.75, "RPBE": 0.63}, {"member": "SiH₄(g) → SiH₃* + H*", "r²SCAN+rVV10": 0.59, "HSE06-D3(BJ)": 0.7, "rev-vdW-DF2": 0.72, "RPBE": 0.57}, {"member": "Si₂H₆(g) → Si₂H₅* + H*", "r²SCAN+rVV10": 0.5, "HSE06-D3(BJ)": 0.6, "rev-vdW-DF2": 0.61, "RPBE": 0.72}], "agreement": {"margin": 0.03, "all methods but RPBE": {"on_each_member's_sign": {"agree": 8, "disagree": 0}, "on_each_pair's_order": {"agree": 24, "disagree": 0, "too_close_to_tell": 4}}, "all methods": {"on_each_member's_sign": {"agree": 8, "disagree": 0}, "on_each_pair's_order": {"agree": 18, "disagree": 7, "too_close_to_tell": 3}}, "HSE06-D3(BJ) against r²SCAN+rVV10": {"on_each_member's_sign": {"agree": 8, "disagree": 0}, "on_each_pair's_order": {"agree": 25, "disagree": 0, "too_close_to_tell": 3}, "mean_difference": 0.0937, "mean_absolute_difference_as_percent_of_the_mean_size": 14.9, "mean_absolute_difference_in_changes_between_members_as_percent_of_their_mean_size": 13.9}, "rev-vdW-DF2 against r²SCAN+rVV10": {"on_each_member's_sign": {"agree": 8, "disagree": 0}, "on_each_pair's_order": {"agree": 24, "disagree": 0, "too_close_to_tell": 4}, "mean_difference": 0.075, "mean_absolute_difference_as_percent_of_the_mean_size": 11.9, "mean_absolute_difference_in_changes_between_members_as_percent_of_their_mean_size": 16.1}, "RPBE against r²SCAN+rVV10": {"on_each_member's_sign": {"agree": 8, "disagree": 0}, "on_each_pair's_order": {"agree": 20, "disagree": 6, "too_close_to_tell": 2}, "mean_difference": 0.0413, "mean_absolute_difference_as_percent_of_the_mean_size": 8.5, "mean_absolute_difference_in_changes_between_members_as_percent_of_their_mean_size": 27.5}}}, {"quantity": "the largest rise on the whole way from the reactants to the products, any desorption included, in eV", "methods_and_checks": ["Plane-wave PAW DFT on slabs in the DFT code, with no zero-point terms. A learned potential proposed the structures, r²SCAN+rVV10 converged them, and any other method is a single point on those. This sort of step missed our check against measurements. Against 3 measured activation energies of hydrides' and HCl's sticking on Si(001) and Ge(001), with zero-point terms added and the lowest of our mechanisms for each, r²SCAN+rVV10 was off by 0.33 eV on average (98% of their mean size), and too low in each. On the same structures the error was 0.26 eV (77%) in HSE06-D3(BJ), 0.21 eV (62%) in rev-vdW-DF2, 0.19 eV (57%) in RPBE. An apparent activation energy of sticking is only a rough measure of the saddle's energy from the gas. RPBE has no dispersion term, so can put a state that dispersion binds, as it does a large adsorbed molecule, far too high. The methods' agreement is therefore also counted without it."], "members": [{"member": "AsH₃(g) → AsH₂* + H*", "note": "Its own record lists a doubt.", "r²SCAN+rVV10": 0.85, "HSE06-D3(BJ)": 0.98, "rev-vdW-DF2": 0.87, "RPBE": 0.86}, {"member": "BH₃(g) → BH₂* + H*", "note": "Its own record lists a doubt. In its lowest product a fragment is also bonded to a further atom of the surface, and other members may have missed such a form.", "r²SCAN+rVV10": 0.12, "HSE06-D3(BJ)": 0.13, "rev-vdW-DF2": 0.17, "RPBE": 0.18}, {"member": "GeH₄(g) → GeH₃* + H*", "r²SCAN+rVV10": 0.65, "HSE06-D3(BJ)": 0.74, "rev-vdW-DF2": 0.71, "RPBE": 0.75}, {"member": "PH₃(g) → PH₂* + H*", "note": "Its own record lists a doubt.", "r²SCAN+rVV10": 1.1, "HSE06-D3(BJ)": 1.24, "rev-vdW-DF2": 1.13, "RPBE": 1.11}, {"member": "SiH₂Cl₂(g) → SiHCl₂* + H*", "r²SCAN+rVV10": 0.59, "HSE06-D3(BJ)": 0.67, "rev-vdW-DF2": 0.67, "RPBE": 0.84}, {"member": "SiH₃CH₃(g) → SiH₂CH₃* + H*", "r²SCAN+rVV10": 0.63, "HSE06-D3(BJ)": 0.72, "rev-vdW-DF2": 0.75, "RPBE": 0.76}, {"member": "SiH₄(g) → SiH₃* + H*", "r²SCAN+rVV10": 0.59, "HSE06-D3(BJ)": 0.7, "rev-vdW-DF2": 0.72, "RPBE": 0.76}, {"member": "Si₂H₆(g) → Si₂H₅* + H*", "r²SCAN+rVV10": 0.5, "HSE06-D3(BJ)": 0.6, "rev-vdW-DF2": 0.61, "RPBE": 0.83}], "agreement": {"margin": 0.03, "all methods but RPBE": {"on_each_member's_sign": {"agree": 8, "disagree": 0}, "on_each_pair's_order": {"agree": 24, "disagree": 0, "too_close_to_tell": 4}}, "all methods": {"on_each_member's_sign": {"agree": 8, "disagree": 0}, "on_each_pair's_order": {"agree": 16, "disagree": 6, "too_close_to_tell": 6}}, "HSE06-D3(BJ) against r²SCAN+rVV10": {"on_each_member's_sign": {"agree": 8, "disagree": 0}, "on_each_pair's_order": {"agree": 25, "disagree": 0, "too_close_to_tell": 3}, "mean_difference": 0.0937, "mean_absolute_difference_as_percent_of_the_mean_size": 14.9, "mean_absolute_difference_in_changes_between_members_as_percent_of_their_mean_size": 13.9}, "rev-vdW-DF2 against r²SCAN+rVV10": {"on_each_member's_sign": {"agree": 8, "disagree": 0}, "on_each_pair's_order": {"agree": 24, "disagree": 0, "too_close_to_tell": 4}, "mean_difference": 0.075, "mean_absolute_difference_as_percent_of_the_mean_size": 11.9, "mean_absolute_difference_in_changes_between_members_as_percent_of_their_mean_size": 16.1}, "RPBE against r²SCAN+rVV10": {"on_each_member's_sign": {"agree": 8, "disagree": 0}, "on_each_pair's_order": {"agree": 16, "disagree": 5, "too_close_to_tell": 7}, "mean_difference": 0.133, "mean_absolute_difference_as_percent_of_the_mean_size": 21.1, "mean_absolute_difference_in_changes_between_members_as_percent_of_their_mean_size": 43.0}}}, {"quantity": "the saddle's energy from the gas, in eV", "methods_and_checks": ["Plane-wave PAW DFT on slabs in the DFT code, with no zero-point terms. A learned potential proposed the structures, r²SCAN+rVV10 converged them, and any other method is a single point on those. This sort of step missed our check against measurements. Against 3 measured activation energies of hydrides' and HCl's sticking on Si(001) and Ge(001), with zero-point terms added and the lowest of our mechanisms for each, r²SCAN+rVV10 was off by 0.33 eV on average (98% of their mean size), and too low in each. On the same structures the error was 0.26 eV (77%) in HSE06-D3(BJ), 0.21 eV (62%) in rev-vdW-DF2, 0.19 eV (57%) in RPBE. An apparent activation energy of sticking is only a rough measure of the saddle's energy from the gas. RPBE has no dispersion term, so can put a state that dispersion binds, as it does a large adsorbed molecule, far too high. The methods' agreement is therefore also counted without it."], "members": [{"member": "AsH₃(g) → AsH₂* + H*", "note": "Its own record lists a doubt.", "r²SCAN+rVV10": -0.12, "HSE06-D3(BJ)": -0.18, "rev-vdW-DF2": 0.07, "RPBE": 0.5}, {"member": "BH₃(g) → BH₂* + H*", "note": "Its own record lists a doubt. In its lowest product a fragment is also bonded to a further atom of the surface, and other members may have missed such a form.", "r²SCAN+rVV10": -1.4, "HSE06-D3(BJ)": -1.36, "rev-vdW-DF2": -1.1, "RPBE": -0.75}, {"member": "GeH₄(g) → GeH₃* + H*", "r²SCAN+rVV10": 0.22, "HSE06-D3(BJ)": 0.2, "rev-vdW-DF2": 0.36, "RPBE": 0.75}, {"member": "PH₃(g) → PH₂* + H*", "note": "Its own record lists a doubt.", "r²SCAN+rVV10": -0.18, "HSE06-D3(BJ)": -0.17, "rev-vdW-DF2": 0.03, "RPBE": 0.46}, {"member": "SiH₂Cl₂(g) → SiHCl₂* + H*", "r²SCAN+rVV10": 0.12, "HSE06-D3(BJ)": 0.05, "rev-vdW-DF2": 0.23, "RPBE": 0.84}, {"member": "SiH₃CH₃(g) → SiH₂CH₃* + H*", "r²SCAN+rVV10": 0.08, "HSE06-D3(BJ)": 0.05, "rev-vdW-DF2": 0.27, "RPBE": 0.76}, {"member": "SiH₄(g) → SiH₃* + H*", "r²SCAN+rVV10": 0.2, "HSE06-D3(BJ)": 0.19, "rev-vdW-DF2": 0.39, "RPBE": 0.76}, {"member": "Si₂H₆(g) → Si₂H₅* + H*", "r²SCAN+rVV10": -0.09, "HSE06-D3(BJ)": -0.15, "rev-vdW-DF2": 0.12, "RPBE": 0.83}], "agreement": {"margin": 0.03, "all methods but RPBE": {"on_each_member's_sign": {"agree": 5, "disagree": 2, "too_close_to_tell": 1}, "on_each_pair's_order": {"agree": 23, "disagree": 1, "too_close_to_tell": 4}}, "all methods": {"on_each_member's_sign": {"agree": 5, "disagree": 3}, "on_each_pair's_order": {"agree": 15, "disagree": 6, "too_close_to_tell": 7}}, "HSE06-D3(BJ) against r²SCAN+rVV10": {"on_each_member's_sign": {"agree": 8, "disagree": 0}, "on_each_pair's_order": {"agree": 23, "disagree": 0, "too_close_to_tell": 5}, "mean_difference": -0.025, "mean_absolute_difference_as_percent_of_the_mean_size": 12.4, "mean_absolute_difference_in_changes_between_members_as_percent_of_their_mean_size": 9.1}, "rev-vdW-DF2 against r²SCAN+rVV10": {"on_each_member's_sign": {"agree": 5, "disagree": 2, "too_close_to_tell": 1}, "on_each_pair's_order": {"agree": 25, "disagree": 1, "too_close_to_tell": 2}, "mean_difference": 0.192, "mean_absolute_difference_as_percent_of_the_mean_size": 63.9, "mean_absolute_difference_in_changes_between_members_as_percent_of_their_mean_size": 12.3}, "RPBE against r²SCAN+rVV10": {"on_each_member's_sign": {"agree": 5, "disagree": 3}, "on_each_pair's_order": {"agree": 18, "disagree": 5, "too_close_to_tell": 5}, "mean_difference": 0.665, "mean_absolute_difference_as_percent_of_the_mean_size": 220.7, "mean_absolute_difference_in_changes_between_members_as_percent_of_their_mean_size": 26.3}}}, {"quantity": "the adsorption energy, in eV", "methods_and_checks": ["Plane-wave PAW DFT on slabs in the DFT code, with no zero-point terms. A learned potential proposed the structures, r²SCAN+rVV10 converged them, and any other method is a single point on those. This sort of step missed our check against measurements. Against 3 measured activation energies of hydrides' and HCl's sticking on Si(001) and Ge(001), with zero-point terms added and the lowest of our mechanisms for each, r²SCAN+rVV10 was off by 0.33 eV on average (98% of their mean size), and too low in each. On the same structures the error was 0.26 eV (77%) in HSE06-D3(BJ), 0.21 eV (62%) in rev-vdW-DF2, 0.19 eV (57%) in RPBE. An apparent activation energy of sticking is only a rough measure of the saddle's energy from the gas. RPBE has no dispersion term, so can put a state that dispersion binds, as it does a large adsorbed molecule, far too high. The methods' agreement is therefore also counted without it."], "members": [{"member": "AsH₃(g) → AsH₂* + H*", "note": "Its own record lists a doubt.", "r²SCAN+rVV10": -0.97, "HSE06-D3(BJ)": -1.17, "rev-vdW-DF2": -0.8, "RPBE": -0.36}, {"member": "BH₃(g) → BH₂* + H*", "note": "Its own record lists a doubt. In its lowest product a fragment is also bonded to a further atom of the surface, and other members may have missed such a form.", "r²SCAN+rVV10": -1.52, "HSE06-D3(BJ)": -1.49, "rev-vdW-DF2": -1.26, "RPBE": -0.93}, {"member": "GeH₄(g) → GeH₃* + H*", "r²SCAN+rVV10": -0.42, "HSE06-D3(BJ)": -0.54, "rev-vdW-DF2": -0.36, "RPBE": 0.13}, {"member": "PH₃(g) → PH₂* + H*", "note": "Its own record lists a doubt.", "r²SCAN+rVV10": -1.28, "HSE06-D3(BJ)": -1.41, "rev-vdW-DF2": -1.1, "RPBE": -0.65}, {"member": "SiH₂Cl₂(g) → SiHCl₂* + H*", "r²SCAN+rVV10": -0.47, "HSE06-D3(BJ)": -0.62, "rev-vdW-DF2": -0.44, "RPBE": 0.17}, {"member": "SiH₃CH₃(g) → SiH₂CH₃* + H*", "r²SCAN+rVV10": -0.55, "HSE06-D3(BJ)": -0.67, "rev-vdW-DF2": -0.48, "RPBE": 0.13}, {"member": "SiH₄(g) → SiH₃* + H*", "r²SCAN+rVV10": -0.39, "HSE06-D3(BJ)": -0.51, "rev-vdW-DF2": -0.33, "RPBE": 0.19}, {"member": "Si₂H₆(g) → Si₂H₅* + H*", "r²SCAN+rVV10": -0.59, "HSE06-D3(BJ)": -0.75, "rev-vdW-DF2": -0.5, "RPBE": 0.11}], "agreement": {"margin": 0.03, "all methods but RPBE": {"on_each_member's_sign": {"agree": 8, "disagree": 0}, "on_each_pair's_order": {"agree": 26, "disagree": 0, "too_close_to_tell": 2}}, "all methods": {"on_each_member's_sign": {"agree": 3, "disagree": 5}, "on_each_pair's_order": {"agree": 22, "disagree": 1, "too_close_to_tell": 5}}, "HSE06-D3(BJ) against r²SCAN+rVV10": {"on_each_member's_sign": {"agree": 8, "disagree": 0}, "on_each_pair's_order": {"agree": 27, "disagree": 0, "too_close_to_tell": 1}, "mean_difference": -0.121, "mean_absolute_difference_as_percent_of_the_mean_size": 16.6, "mean_absolute_difference_in_changes_between_members_as_percent_of_their_mean_size": 13.9}, "rev-vdW-DF2 against r²SCAN+rVV10": {"on_each_member's_sign": {"agree": 8, "disagree": 0}, "on_each_pair's_order": {"agree": 26, "disagree": 0, "too_close_to_tell": 2}, "mean_difference": 0.115, "mean_absolute_difference_as_percent_of_the_mean_size": 14.9, "mean_absolute_difference_in_changes_between_members_as_percent_of_their_mean_size": 18.6}, "RPBE against r²SCAN+rVV10": {"on_each_member's_sign": {"agree": 3, "disagree": 5}, "on_each_pair's_order": {"agree": 22, "disagree": 1, "too_close_to_tell": 5}, "mean_difference": 0.623, "mean_absolute_difference_as_percent_of_the_mean_size": 80.5, "mean_absolute_difference_in_changes_between_members_as_percent_of_their_mean_size": 12.5}}}, {"quantity": "the reaction energy, in eV", "methods_and_checks": ["Plane-wave PAW DFT on slabs in the DFT code, with no zero-point terms. A learned potential proposed the structures, r²SCAN+rVV10 converged them, and any other method is a single point on those. This sort of step missed our check against measurements. Against 3 measured activation energies of hydrides' and HCl's sticking on Si(001) and Ge(001), with zero-point terms added and the lowest of our mechanisms for each, r²SCAN+rVV10 was off by 0.33 eV on average (98% of their mean size), and too low in each. On the same structures the error was 0.26 eV (77%) in HSE06-D3(BJ), 0.21 eV (62%) in rev-vdW-DF2, 0.19 eV (57%) in RPBE. An apparent activation energy of sticking is only a rough measure of the saddle's energy from the gas. RPBE has no dispersion term, so can put a state that dispersion binds, as it does a large adsorbed molecule, far too high. The methods' agreement is therefore also counted without it."], "members": [{"member": "AsH₃(g) → AsH₂* + H*", "note": "Its own record lists a doubt.", "r²SCAN+rVV10": -1.8, "HSE06-D3(BJ)": -1.89, "rev-vdW-DF2": -1.47, "RPBE": -1.05}, {"member": "BH₃(g) → BH₂* + H*", "note": "Its own record lists a doubt. In its lowest product a fragment is also bonded to a further atom of the surface, and other members may have missed such a form.", "r²SCAN+rVV10": -1.74, "HSE06-D3(BJ)": -1.64, "rev-vdW-DF2": -1.45, "RPBE": -1.03}, {"member": "GeH₄(g) → GeH₃* + H*", "r²SCAN+rVV10": -1.72, "HSE06-D3(BJ)": -1.8, "rev-vdW-DF2": -1.4, "RPBE": -1.01}, {"member": "PH₃(g) → PH₂* + H*", "note": "Its own record lists a doubt.", "r²SCAN+rVV10": -1.61, "HSE06-D3(BJ)": -1.67, "rev-vdW-DF2": -1.28, "RPBE": -0.88}, {"member": "SiH₂Cl₂(g) → SiHCl₂* + H*", "r²SCAN+rVV10": -1.8, "HSE06-D3(BJ)": -1.96, "rev-vdW-DF2": -1.49, "RPBE": -0.78}, {"member": "SiH₃CH₃(g) → SiH₂CH₃* + H*", "r²SCAN+rVV10": -1.68, "HSE06-D3(BJ)": -1.77, "rev-vdW-DF2": -1.35, "RPBE": -0.85}, {"member": "SiH₄(g) → SiH₃* + H*", "r²SCAN+rVV10": -1.59, "HSE06-D3(BJ)": -1.66, "rev-vdW-DF2": -1.26, "RPBE": -0.89}, {"member": "Si₂H₆(g) → Si₂H₅* + H*", "r²SCAN+rVV10": -1.91, "HSE06-D3(BJ)": -2.07, "rev-vdW-DF2": -1.54, "RPBE": -0.8}], "agreement": {"margin": 0.03, "all methods but RPBE": {"on_each_member's_sign": {"agree": 8, "disagree": 0}, "on_each_pair's_order": {"agree": 20, "disagree": 2, "too_close_to_tell": 6}}, "all methods": {"on_each_member's_sign": {"agree": 8, "disagree": 0}, "on_each_pair's_order": {"agree": 6, "disagree": 15, "too_close_to_tell": 7}}, "HSE06-D3(BJ) against r²SCAN+rVV10": {"on_each_member's_sign": {"agree": 8, "disagree": 0}, "on_each_pair's_order": {"agree": 21, "disagree": 1, "too_close_to_tell": 6}, "mean_difference": -0.0762, "mean_absolute_difference_as_percent_of_the_mean_size": 5.8, "mean_absolute_difference_in_changes_between_members_as_percent_of_their_mean_size": 66.9}, "rev-vdW-DF2 against r²SCAN+rVV10": {"on_each_member's_sign": {"agree": 8, "disagree": 0}, "on_each_pair's_order": {"agree": 24, "disagree": 0, "too_close_to_tell": 4}, "mean_difference": 0.326, "mean_absolute_difference_as_percent_of_the_mean_size": 18.8, "mean_absolute_difference_in_changes_between_members_as_percent_of_their_mean_size": 19.3}, "RPBE against r²SCAN+rVV10": {"on_each_member's_sign": {"agree": 8, "disagree": 0}, "on_each_pair's_order": {"agree": 10, "disagree": 12, "too_close_to_tell": 6}, "mean_difference": 0.82, "mean_absolute_difference_as_percent_of_the_mean_size": 47.4, "mean_absolute_difference_in_changes_between_members_as_percent_of_their_mean_size": 134.5}}}]}